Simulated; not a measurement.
{"formula": "Y2MgBi", "space_group": "P4/mmm", "property": "a calculation that gave no result", "of": {"calculation": "magnetocrystalline anisotropy", "settings": {"functional": "r2SCAN", "self-consistent": false}}, "method": {"name": "magnetocrystalline anisotropy, for the crystal as relaxed in r²SCAN+rVV10", "program": "dft"}, "notes": ["The remaining notes are on the crystal's structure and ground state.", "r²SCAN+rVV10 can give a metal moments that are too large, or that the real one lacks, and can choose the wrong order."], "structure": {"cell": {"a": 4.039, "c": 6.73}, "sites": [["Y", "2g", 0, 0, 0.2543], ["Mg", "1c", 0.5, 0.5, 0], ["Bi", "1d", 0.5, 0.5, 0.5]], "relaxed_in": "r²SCAN+rVV10", "starting_structure": "a calculated one from the Alexandria database"}, "ground_state": {"method": "r²SCAN+rVV10", "program": "dft", "energy_above_hull_meV_per_atom": 80, "magnetic_order": "antiferromagnetic"}, "notes_on_the_results": {"notes": ["The anisotropy is not settled, since the spins' response to spin–orbit coupling could not be solved."]}, "run_times": {"this_calculation": ["r²SCAN single point with force-theorem magnetic anisotropy, stopped by an error (8 atoms, 250 k-points, spin-polarised): 26 s on 16 vCPUs (AMD EPYC)."]}}